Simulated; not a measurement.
{"formula": "CaWF5", "space_group": "C2/c", "property": "orbital make-up of the electronic states", "method": {"name": "r²SCAN+U (U = 3 eV on W), with Löwdin's projections of the states", "program": "our DFT code", "known_error": "In our tests on eleven compounds of Cr to Ni, VASP's U, which acts on other orbitals than our DFT code's, gave the d states 1 to 9 points more of the valence edge, in one made the lowest empty state another band's, and moved the d states' centre up by up to 0.4 eV and the anion's p down by up to 0.6 in the five where those were compared, while another choice of orbitals often changes a share by 10 to 60% of itself."}, "notes": ["Our DFT code projects the states on free atoms' orbitals, made orthogonal by Löwdin's method, and our own script averages over energy, so counts and shares are approximate.", "A shell's centre is the mean energy of the middle 80% of its filled states, over all its element's atoms, and its marks are the means around their 10% and 90% points. Its count includes its share of the bonds, so a formally empty shell has one too.", "What a shell has below the lowest energy that is counted, as in the 2s bands of N, O and F, is left out, so its count can be short.", "Energies are from the valence-band top, and states are counted down to −12 eV. A shell may have gaps between its marks, so its centre is a mean and needn't be a level. Weight in a distant band can pull a mark far out, and the centre too.", "The U lowers the filled states of the shell that it acts on and raises the empty ones, so these figures depend on its size.", "The shares of the highest filled and the lowest empty state are means over any states that are degenerate with them. Those within 0.3 eV can differ, since a flatter band nearby can outweigh that state.", "The empty d shell of Ca is projected on for the shares, and not for the counts.", "The d shell of Ca is wide enough to take in part of the neighbours' states, so its weight in the filled states can be too high.", "These states are calculated without spin–orbit coupling, which would split W 5d.", "The remaining notes are on the crystal's structure and ground state.", "The gap in r²SCAN+U may be too narrow, but a U on Mo or W can also open a gap in a crystal that is really a metal.", "The magnetic orders were compared without spin–orbit coupling, which is strong on W, and can change which is lowest.", "r²SCAN+U can choose the wrong magnetic order, or give one to a crystal that really has none."], "caution": "Some of these results are doubtful; see the notes after them.", "values": {"filled_shells": {"W 5d": {"electrons_per_atom": 3.8, "centre_eV": -2.66, "lower_mark_eV": -7.0, "upper_mark_eV": 0.0}, "F 2p": {"electrons_per_atom": 5.7, "centre_eV": -5.23, "lower_mark_eV": -7.0, "upper_mark_eV": -4.0}}, "shares_within_0.3_eV_of_the_valence_band_top_percent": {"W 5d": 70, "F 2p": 27, "Ca 3d": 1, "the rest": 2}, "shares_within_0.3_eV_of_the_conduction_band_bottom_percent": {"W 5d": 14, "F 2p": 3, "Ca 3d": 1, "the rest": 82}, "shares_of_the_highest_filled_state_percent": {"W 5d": 69, "F 2p": 29, "the rest": 1}, "shares_of_the_lowest_empty_state_percent": {"W 5d": 11, "F 2p": 1, "Ca 3d": 1, "the rest": 87}}, "structure": {"cell": {"a": 9.248, "b": 6.797, "c": 7.78, "beta": 113.97}, "sites": [["Ca", "4e", 0, 0.4656, 0.25], ["W", "4a", 0, 0, 0], ["F", "4e", 0, 0.1133, 0.25], ["F", "8f", 0.0087, 0.3036, 0.9701], ["F", "8f", 0.2406, 0.0286, 0.627]], "relaxed_in": "r²SCAN+U (U = 3 eV on W)", "starting_structure": "a calculated one from the Alexandria database"}, "ground_state": {"method": "r²SCAN+U", "program": "our DFT code", "energy_above_hull_meV_per_atom": 49, "magnetic_order": "antiferromagnetic"}, "notes_on_the_results": {"notes": ["The rest of the states lies in shells that aren't named, such as most elements' outer s, or in no orbital, as between the atoms. At the conduction-band bottom it is so large that the named shells are a poor description. Most metals' empty p shells aren't projected on, so their neighbours' counts and shares take in part of that weight.", "The remaining notes are on the crystal's structure and ground state.", "The lowest calculated mixture of competing phases rests on the fitted energy of W, with which that metal's compounds are usually off by 0.1 eV for each of its atoms, and seldom by over 0.3. Alloys and other metal-rich compounds of W are left out in r²SCAN+U, and one of them might lower the mixture.", "In rougher runs, whose k-points may differ, another magnetic order lies only 2.2 meV per W above the one that is given, and has a gap in r²SCAN+U that is about 0.3 eV narrower."]}, "run_times": {"this_property": ["Our DFT code, r²SCAN+U single point with density of states, 2 runs (14 atoms, 100 k-points, 968-point k-mesh for the density of states, spin-polarised): 79 to 85 s each on 16 vCPUs (AMD EPYC).", "Of these, the runs added for the analysis of the shells (methods run: r²SCAN+U) used 21 vCPU-minutes.", "Of these, the runs added for the analysis of the band edges (methods run: r²SCAN+U) used 23 vCPU-minutes.", "A calculation may also rest on runs that weren't added for it."]}}